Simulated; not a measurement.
{"formula": "Y2W2Ge2C", "space_group": "C2/m", "property": "relaxed structure and formation energy", "method": {"name": "r²SCAN", "program": "dft", "known_error": "On alloys and other crystals with few anions or none in our tests, it missed measured formation enthalpies by 0.05 eV per atom and volumes by 1.5% on average. Its competing phases and elements may have used any of our builds. Put on one zero, their energies agreed within 0.13 meV per atom in nine of ten, but about one magnetic run in fifty ended in another state."}, "notes": ["A learned potential took the relaxation's first steps, and DFT finished it. No distortion of lower symmetry was looked for, except any that an order of spins or orbitals brings, so the crystal may be unstable against one.", "The values with spin–orbit coupling rest on a further run, with no atom moved. All the others leave it out.", "The hull is built from a list of measured and predicted phases of these elements, in the same method. Most of those were relaxed by a learned potential and then loosely by DFT, which in a few left the potential's cell as it was.", "In our tests the cohesive energies of 22 transition metals missed by 0.4 eV per atom on average, and a compound carries its elements' errors in proportion.", "The states at the Fermi level are averaged over about 0.1 eV.", "The formation energy is relative to hcp Y (ferromagnetic in r²SCAN, unlike the real metal; the moments lower that metal by about 40 meV per Y atom), bcc W, diamond Ge and graphite.", "Our list of phases has no other structure of this formula, so none was compared."], "values": {"formation_energy_eV_per_atom": -0.558, "energy_above_hull_meV_per_atom": 51, "cohesive_energy_eV_per_atom": 6.21, "band_gap_eV": 0.0, "states_at_fermi_level_per_eV_per_atom": 0.25, "unenhanced_sommerfeld_coefficient_mJ_per_K2_per_mol_of_atoms": 0.59, "density_g_per_cm3": 9.21, "volume_Å3_per_atom": 18.11, "magnetic_order": "none", "formation_energy_with_spin_orbit_eV_per_atom": -0.55, "band_gap_with_spin_orbit_eV": 0.0, "states_at_fermi_level_with_spin_orbit_per_eV_per_atom": 0.24, "dimensions_of_bonding": 3, "is_polar": false, "nearest_neighbours_Å": {"W–C": 2.01, "W–Ge": 2.58, "Y–C": 2.62}, "neighbours": {"Y": "2 C at 2.62 Å (95° apart), 5 Ge (2 at 3.00, 1 at 3.02 and 2 at 3.18 Å), 5 W (2 at 3.28, 2 at 3.33 and 1 at 3.43 Å) and 1 Y at 3.54 Å", "W": "1 C at 2.01 Å, 3 Ge (2 at 2.58 and 1 at 2.66 Å), 2 W at 2.68 Å and 5 Y (2 at 3.28, 2 at 3.33 and 1 at 3.43 Å)", "Ge": "3 W (2 at 2.58 and 1 at 2.66 Å), 1 Ge at 2.59 Å and 5 Y (2 at 3.00, 1 at 3.02 and 2 at 3.18 Å)", "C": "2 W at 2.01 Å (180° apart) and 4 Y at 2.62 Å [CW₂Y₄ octahedron, angles 85 to 95°]"}, "lowest_mixture_of_other_formulas": [{"formula": "YGe", "space_group": "Cmcm", "share_of_atoms": 0.571, "formation_energy_eV_per_atom": -0.977, "structure_is_from": "the Materials Project"}, {"formula": "WC", "space_group": "P-6m2", "share_of_atoms": 0.286, "formation_energy_eV_per_atom": -0.177, "structure_is_from": "the Materials Project"}, {"formula": "W", "share_of_atoms": 0.143}], "energy_above_that_mixture_meV_per_atom": 51}, "structure": {"cell": {"a": 11.038, "b": 3.866, "c": 7.148, "beta": 123.81}, "sites": [["Y", "4i", 0.4288, 0, 0.7089], ["W", "4i", 0.2055, 0, 0.0781], ["Ge", "4i", 0.1379, 0, 0.658], ["C", "2a", 0, 0, 0]], "relaxed_in": "r²SCAN", "before_relaxation": {"source": "a calculated one from the Alexandria database", "space_group": "C2/m", "cell": {"a": 11.121, "b": 3.877, "c": 7.179, "beta": 123.72}, "sites": [["Y", "4i", 0.4297, 0, 0.7099], ["W", "4i", 0.2048, 0, 0.0784], ["Ge", "4i", 0.138, 0, 0.6575], ["C", "2a", 0, 0, 0]]}}, "notes_on_the_results": {"notes": ["No lower state came from starting with parallel spins.", "Its electrons could fill whole bands, but these overlap the next by at least 0.74 eV."]}, "run_times": {"relaxation_and_ground_state": ["The learned potential PET-MAD, first guess at the structure, which DFT may not use (7 atoms): 12 s on 4 vCPUs (AMD EPYC).", "r²SCAN single point, 4 runs (7 atoms): from 7 s (288 k-points, light settings) to 19 s (288 k-points, spin-polarised, light settings) on 4 vCPUs (AMD EPYC), summing to 47 s.", "r²SCAN single point (7 atoms, 756 k-points): 11 s on 16 vCPUs (AMD EPYC).", "r²SCAN relaxation (7 atoms, 288 k-points, 6 steps): 13 s on 16 vCPUs (AMD EPYC).", "r²SCAN single point with band energies (7 atoms, 360 k-points, bands at 482 k-points): 10 s on 16 vCPUs (AMD EPYC).", "r²SCAN single point with density of states (7 atoms, 192 k-points, 1,536-point k-mesh for the density of states): 7 s on 16 vCPUs (AMD EPYC).", "r²SCAN+SOC single point with density of states (7 atoms, 192 k-points, 1,536-point k-mesh for the density of states): 20 s on 16 vCPUs (AMD EPYC).", "Together these used 20 vCPU-minutes."]}}